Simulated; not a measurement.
{"formula": "Sr3NiPtO6", "space_group": "R-3c", "property": "infrared spectrum", "method": {"name": "r²SCAN+U (U = 2.4 eV on Ni), from the harmonic vibrations at Γ and the Born charges, with those charges from Berry phases, and with the electronic permittivity in HSE06", "program": "dft", "known_error": "In our tests of r²SCAN on 200 measured infrared and Raman lines of 41 crystals, half of the frequencies were within 1.6% and nine in ten within 7%, soft ones worst, but no intensity was compared with a measurement; none of those tests was on a magnet."}, "notes": ["In our tests HSE06's electronic permittivity was 5% below the measured one in MnO, and 7 to 25% below PBEsol+U's in four oxides.", "By symmetry, the optical modes are 4A1g + 10Eg, seen in Raman spectra alone; 6A2u + 11Eu, seen in infrared spectra alone; and 5A1u + 6A2g, seen in neither.", "The lines are at their harmonic, transverse frequencies. Stability away from Γ wasn't calculated. Intensities are areas, averaged over directions and for a mole of the formula as it's written. A relative one has the largest as 100, and is null where symmetry forbids the line. Brackets give the direction of the field that is absorbed. Only the main shares of the kinetic energy are given. A line with no motion named may still stretch bonds.", "The values leave out spin–orbit coupling.", "The remaining notes are on the crystal's structure and ground state.", "In our tests on oxides of divalent Mn or Ni, the gap in r²SCAN with a U was mostly too narrow, by up to 1.8 eV.", "With spin–orbit coupling a gap in r²SCAN+U is usually too narrow, so it needn't be nearer the real one than the gap without.", "r²SCAN+U can choose the wrong magnetic order, or give one to a crystal that really has none."], "caution": "The crystal's structure or ground state is in some doubt; see the notes after the results.", "values": {"infrared_active_lines": 17, "strongest_line_cm-1": 570, "its_intensity_km_per_mol": 1509, "total_intensity_km_per_mol": 6056, "highest_polar_longitudinal_frequency_cm-1": 648, "lines": [{"frequency_cm-1": 113, "symmetry": "Eg", "relative_intensity": null, "raman_active": true, "kinetic_energy": "Sr 58%, Ni 39%"}, {"frequency_cm-1": 114, "symmetry": "A2g", "relative_intensity": null, "raman_active": false, "kinetic_energy": "Sr 95%"}, {"frequency_cm-1": 114, "symmetry": "A2u (∥ c)", "relative_intensity": 4, "raman_active": false, "kinetic_energy": "Sr 61%, Pt 22%"}, {"frequency_cm-1": 118, "symmetry": "Eu (⊥ c)", "relative_intensity": 0, "raman_active": false, "kinetic_energy": "Sr 97%"}, {"frequency_cm-1": 119, "symmetry": "A1g", "relative_intensity": null, "raman_active": true, "kinetic_energy": "Sr 99%"}, {"frequency_cm-1": 128, "symmetry": "Eu (⊥ c)", "relative_intensity": 0, "raman_active": false, "kinetic_energy": "Pt 76%"}, {"frequency_cm-1": 130, "symmetry": "Eg", "relative_intensity": null, "raman_active": true, "kinetic_energy": "Sr 73%, Ni 24%"}, {"frequency_cm-1": 133, "symmetry": "A2u (∥ c)", "relative_intensity": 0, "raman_active": false, "kinetic_energy": "Sr 87%"}, {"frequency_cm-1": 142, "symmetry": "Eu (⊥ c)", "relative_intensity": 17, "raman_active": false, "kinetic_energy": "Ni 65%, Pt 25%"}, {"frequency_cm-1": 155, "symmetry": "A1u", "relative_intensity": null, "raman_active": false, "kinetic_energy": "Sr 53%, Pt 39%"}, {"frequency_cm-1": 166, "symmetry": "Eg", "relative_intensity": null, "raman_active": true, "kinetic_energy": "Sr 86%"}, {"frequency_cm-1": 167, "symmetry": "Eu (⊥ c)", "relative_intensity": 20, "raman_active": false, "kinetic_energy": "Sr 59%, Ni 22%"}, {"frequency_cm-1": 169, "symmetry": "A2g", "relative_intensity": null, "raman_active": false, "kinetic_energy": "Sr 68%, Ni 28%"}, {"frequency_cm-1": 187, "symmetry": "Eg", "relative_intensity": null, "raman_active": true, "kinetic_energy": "O 58%, Sr 36%"}, {"frequency_cm-1": 187, "symmetry": "Eu (⊥ c)", "relative_intensity": 22, "raman_active": false, "kinetic_energy": "Sr 82%"}, {"frequency_cm-1": 191, "symmetry": "A1u", "relative_intensity": null, "raman_active": false, "kinetic_energy": "Sr 47%, Pt 43%"}, {"frequency_cm-1": 203, "symmetry": "Eg", "relative_intensity": null, "raman_active": true, "kinetic_energy": "O 86%"}, {"frequency_cm-1": 215, "symmetry": "A2g", "relative_intensity": null, "raman_active": false, "kinetic_energy": "O 95%"}, {"frequency_cm-1": 219, "symmetry": "A2u (∥ c)", "relative_intensity": 53, "raman_active": false, "kinetic_energy": "Ni 65%, O 18%"}, {"frequency_cm-1": 222, "symmetry": "Eg", "relative_intensity": null, "raman_active": true, "kinetic_energy": "O 50%, Sr 39%"}, {"frequency_cm-1": 229, "symmetry": "A2g", "relative_intensity": null, "raman_active": false, "kinetic_energy": "Ni 65%, Sr 34%"}, {"frequency_cm-1": 244, "symmetry": "A1g", "relative_intensity": null, "raman_active": true, "kinetic_energy": "O 100%"}, {"frequency_cm-1": 286, "symmetry": "A2u (∥ c)", "relative_intensity": 0, "raman_active": false, "kinetic_energy": "O 96%"}, {"frequency_cm-1": 295, "symmetry": "A2g", "relative_intensity": null, "raman_active": false, "kinetic_energy": "O 99%"}, {"frequency_cm-1": 298, "symmetry": "Eu (⊥ c)", "relative_intensity": 16, "raman_active": false, "kinetic_energy": "O 94%"}, {"frequency_cm-1": 315, "symmetry": "Eu (⊥ c)", "relative_intensity": 28, "raman_active": false, "kinetic_energy": "O 94%"}, {"frequency_cm-1": 320, "symmetry": "A1u", "relative_intensity": null, "raman_active": false, "kinetic_energy": "O 99%"}, {"frequency_cm-1": 340, "symmetry": "Eg", "relative_intensity": null, "raman_active": true, "kinetic_energy": "O 99%"}, {"frequency_cm-1": 358, "symmetry": "A2u (∥ c)", "relative_intensity": 21, "raman_active": false, "kinetic_energy": "O 78%, Pt 19%"}, {"frequency_cm-1": 366, "symmetry": "Eg", "relative_intensity": null, "raman_active": true, "kinetic_energy": "O 98%"}, {"frequency_cm-1": 375, "symmetry": "Eu (⊥ c)", "relative_intensity": 5, "raman_active": false, "kinetic_energy": "O 96%"}, {"frequency_cm-1": 390, "symmetry": "Eu (⊥ c)", "relative_intensity": 20, "raman_active": false, "kinetic_energy": "O 93%"}, {"frequency_cm-1": 419, "symmetry": "A1g", "relative_intensity": null, "raman_active": true, "kinetic_energy": "O 100%"}, {"frequency_cm-1": 463, "symmetry": "A1u", "relative_intensity": null, "raman_active": false, "kinetic_energy": "O 95%"}, {"frequency_cm-1": 535, "symmetry": "Eu (⊥ c)", "relative_intensity": 16, "raman_active": false, "kinetic_energy": "O 88%", "motion": "stretches Pt–O"}, {"frequency_cm-1": 535, "symmetry": "A2u (∥ c)", "relative_intensity": 80, "raman_active": false, "kinetic_energy": "O 86%", "motion": "stretches Pt–O"}, {"frequency_cm-1": 568, "symmetry": "A1u", "relative_intensity": null, "raman_active": false, "kinetic_energy": "O 89%", "motion": "stretches Pt–O"}, {"frequency_cm-1": 570, "symmetry": "Eu (⊥ c)", "relative_intensity": 100, "raman_active": false, "kinetic_energy": "O 90%", "motion": "stretches Pt–O"}, {"frequency_cm-1": 606, "symmetry": "Eg", "relative_intensity": null, "raman_active": true, "kinetic_energy": "O 100%", "motion": "stretches Pt–O"}, {"frequency_cm-1": 621, "symmetry": "Eg", "relative_intensity": null, "raman_active": true, "kinetic_energy": "O 100%", "motion": "stretches Pt–O"}, {"frequency_cm-1": 627, "symmetry": "A2g", "relative_intensity": null, "raman_active": false, "kinetic_energy": "O 100%", "motion": "stretches Pt–O"}, {"frequency_cm-1": 636, "symmetry": "A1g", "relative_intensity": null, "raman_active": true, "kinetic_energy": "O 100%", "motion": "stretches Pt–O"}]}, "structure": {"cell": {"a": 9.589, "c": 11.201}, "sites": [["Sr", "18e", 0.3649, 0, 0.25], ["Ni", "6a", 0, 0, 0.25], ["Pt", "6b", 0, 0, 0], ["O", "36f", 0.0257, 0.1744, 0.3852]], "relaxed_in": "r²SCAN+U (U = 2.4 eV on Ni)", "starting_structure": "a calculated one from the Materials Project"}, "ground_state": {"method": "r²SCAN+U", "program": "dft", "energy_above_hull_meV_per_atom": 0, "magnetic_order": "ferromagnetic", "kind_of_order_is_decided_in_this_method": false}, "notes_on_the_results": {"notes": ["The Born charges, as means over directions and each element's atoms, are 2.66 for Sr, 2.02 for Ni, 2.22 for Pt and −2.04 for O.", "The remaining notes are on the crystal's structure and ground state.", "The magnetic order is undecided, since the lowest states are too close to rank with confidence.", "The gap depends on the order: in r²SCAN+U and on the same k-points, another state, with opposed spins and no net moment, has a gap that is 0.13 eV wider."]}, "run_times": {"this_property": ["r²SCAN+U finite-difference Γ-point phonons with their ground state (22 atoms, 32 k-points, spin-polarised): 5.0 min on 16 vCPUs (AMD EPYC).", "r²SCAN+U single point with Berry-phase polarisation (22 atoms, 4×4×4 k-mesh, spin-polarised): 72 s on 4 vCPUs (AMD EPYC).", "r²SCAN+U single point with Berry-phase polarisation, 12 runs (22 atoms, 4×4×4 k-mesh, spin-polarised): 70 s to 2.2 min each on 16 vCPUs, summing to 20 min.", "HSE06 single point (22 atoms, 3×3×3 k-mesh, spin-polarised): 40 s on 16 vCPUs (AMD EPYC).", "HSE06 DFPT permittivity and Born charges with their ground state (22 atoms, 3×3×3 k-mesh, 4×4×4 k-mesh for the field's response in a reduced basis, 2×2×2 k-mesh for the exact exchange in that response, spin-polarised): 63 min on 32 vCPUs (AMD EPYC).", "Together these used 41 vCPU-hours."]}}